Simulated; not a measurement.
{"formula": "Sr2Rh4GaSn3", "space_group": "P-4m2", "property": "electric field gradients and quadrupole couplings", "method": {"name": "r²SCAN", "program": "dft", "known_error": "In our tests on 74 crystals, 83 quadrupole couplings of various elements lay typically 10% from the measured ones, and within 25% four times in five, though small ones can be far off."}, "notes": ["The gradients are for atoms at rest. Vzz is the tensor's principal value of largest size. A coupling is the size of eQVzz/h, for the isotope's tabulated quadrupole moment Q (Stone, IAEA, INDC(NDS)-0833, 2021). A site's number counts its element's sites in the structure's order.", "Spin–orbit coupling is left out, which can move the gradients at and beside Sn. In our tests it moved some heavy elements' by next to nothing, and Bi's in Bi₂Se₃ by over half."], "caution": "Some of these results are doubtful; see the notes after them.", "values": {"sites": {"Sr": {"Vzz_1e21_V_per_m2": 0.93, "asymmetry": 0.44, "isotope": "87Sr", "quadrupole_coupling_size_MHz": 6.89, "highest_NQR_line_MHz": 1.13}, "Rh1": {"Vzz_1e21_V_per_m2": 1.43, "asymmetry": 0.0}, "Rh2": {"Vzz_1e21_V_per_m2": 1.8, "asymmetry": 0.0}, "Rh3": {"Vzz_1e21_V_per_m2": 3.11, "asymmetry": 0.69}, "Ga": {"Vzz_1e21_V_per_m2": -0.37, "asymmetry": 0.0, "Vzz_axis": "along c", "isotope": "69Ga", "quadrupole_coupling_size_MHz": 1.55, "highest_NQR_line_MHz": 0.773}, "Sn1": {"Vzz_1e21_V_per_m2": -7.32, "asymmetry": 0.0}, "Sn2": {"Vzz_1e21_V_per_m2": -6.23, "asymmetry": 0.03}}}, "structure": {"cell": {"a": 4.475, "c": 10.711}, "sites": [["Sr", "2g", 0, 0.5, 0.2503], ["Rh", "1a", 0, 0, 0], ["Rh", "1b", 0.5, 0.5, 0], ["Rh", "2g", 0, 0.5, 0.624], ["Ga", "1c", 0.5, 0.5, 0.5], ["Sn", "1d", 0, 0, 0.5], ["Sn", "2g", 0, 0.5, 0.8718]], "relaxed_in": "r²SCAN", "starting_structure": "a calculated one from the Alexandria database"}, "ground_state": {"method": "r²SCAN", "program": "dft", "energy_above_hull_meV_per_atom": 21, "magnetic_order": "none"}, "notes_on_the_results": {"notes": ["At Ga, a coarser mesh of k-points changes the gradient by 8%.", "By Löwdin's projections, Ga's p orbital along the axis of Vzz holds 0.72 electrons, and the two across it 0.67 each on average. These counts move charge from anions to cations, so they compare only between sites with like neighbours, and to about 0.03 electron. In our tests an imbalance of under 0.2 electron followed the gradient poorly.", "At Sr, Rh1, Rh2, Rh3, Sn1 and Sn2, a coarser mesh of k-points may change the gradient by up to a quarter, or by 0.04 × 10²¹ V/m² where it is small."]}, "run_times": {"this_property": ["r²SCAN single point with electric field gradients (10 atoms, 1,960 k-points): 49 s on 16 vCPUs (Intel Xeon).", "r²SCAN single point with electric field gradients (10 atoms, 864 k-points): 58 s on 4 vCPUs (Intel Xeon).", "r²SCAN single point (10 atoms, 384 k-points): 46 s on 4 vCPUs (Intel Xeon).", "Together these used 20 vCPU-minutes."]}}